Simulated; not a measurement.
{"material": "amorphous La₀.₆Be₀.₄O₁.₃ on GaN", "family": "amorphous insulators on GaN and silicon carbide", "design": {"channel": "GaN", "host": "La", "guest": "Be", "share": 0.4, "nitrogen": 0}, "what": "one periodic stack of amorphous La₀.₆Be₀.₄O₁.₃ and GaN(0001), with two interfaces", "formula": "Be20Ga120La30H18N120O74", "method": "Quenched from the melt with the learned potential PET-MAD, and partly relaxed in r²SCAN with the channel's inner planes held. The barriers use this stack's line-up, HSE06 edges for the channel, and dielectric-dependent PBE0 edges for the vibrating glass. The channel is two mirrored halves, whose backs are capped with hydrogen and face each other across a gap.", "check_against_measurements": {"summary": "Barriers for holes were compared with 18 photoemission values from three groups, mostly of simple oxides on GaN. A change of insulator within one group's values was 0.63 eV off, against 1.03 eV for predicting no change, but among the metal oxides alone it was hardly better than predicting no change. Barriers for electrons failed the same check (1.6 eV off, no better than no change), and oxynitrides, the interface's own dipole and the other properties are unchecked.", "properties": {"barrier for holes": {"bar": "missed, with an error in a change of 0.63 eV, where 0.5 was allowed and predicting no change gives 1.03", "least_change_taken_as_resolved": "0.65 eV"}}, "failed": {"barrier for electrons": "an error in a change of 1.63 eV, against a bar of 0.50 and 1.60 for predicting no change"}}, "known_limit": "Against 12 measured cases on GaN and SiC, ten of this method's conduction edges were within about 0.8 eV, as often high as low. MgO's was about 3 eV too low, and that of an oxide of Al and Ti 1.5 eV too high. So a change in the barrier for electrons between insulators was no better than predicting none.", "caveats": ["By our own rule, a cell is partly crystallised if its cations' strongest Bragg peak is over half a perfect crystal's. Glassy ones have 0.15 to 0.4 of it, and some lie between.", "The hybrid's gaps of these glasses can miss those of real films by about 2 eV either way. Silica's is 9.9 eV against a measured 8.9 (Afanas'ev and Stesmans, 2000), and MgO's barriers on GaN are 2.3 eV for holes and 0.1 for electrons, against a measured 1.2 and 2.8 (Supardan and colleagues, 2019)."], "against_photoemission": "This very pair wasn't compared. In the check's La₂O₃ on GaN, the barrier for holes is 0.97 eV below one group's measured value. This design may miss by another amount.", "quench_ps": 13.8, "partly_crystallised": false, "strongest_bragg_peak_of_the_cations": 0.127, "barriers_ev": {"electrons": 1.789, "holes": 0.804}, "r2scan_gap_at_one_k_point_ev": 2.312, "largest_force_left_ev_angstrom": 0.199, "structure_from_learned_potential": {"lattice_angstrom": [[9.567, 5.524, 0.0], [-9.567, 5.524, 0.0], [0.0, 0.0, 47.292]], "sites_fractional": [["Ga", 0.0017, 0.497, 0.5916], ["Ga", 0.168, 0.8365, 0.592], ["Ga", 0.9943, 0.9931, 0.5914], ["Ga", 0.1676, 0.3354, 0.5905], ["Ga", 0.3375, 0.6637, 0.5943], ["Ga", 0.3322, 0.1656, 0.5929], ["Ga", 0.4979, 0.4932, 0.5911], ["Ga", 0.6664, 0.8298, 0.5946], ["Ga", 0.4956, 0.9985, 0.5952], ["Ga", 0.6619, 0.3293, 0.5945], ["Ga", 0.8429, 0.6653, 0.5922], ["Ga", 0.8334, 0.1596, 0.5925], ["N", 0.1701, 0.6673, 0.5809], ["N", 0.3349, 0.0012, 0.5789], ["N", 0.1636, 0.1639, 0.5804], ["N", 0.335, 0.4997, 0.5779], ["N", 0.5009, 0.834, 0.5812], ["N", 0.4985, 0.3282, 0.5784], ["N", 0.6702, 0.6631, 0.5814], ["N", 0.8292, 0.9931, 0.5783], ["N", 0.6655, 0.1633, 0.5814], ["N", 0.8321, 0.494, 0.5799], ["N", 0.0003, 0.8311, 0.5778], ["N", 0.9977, 0.3295, 0.5788], ["Ga", 0.1679, 0.6672, 0.5387], ["Ga", 0.3342, 0.0005, 0.5381], ["Ga", 0.1667, 0.1661, 0.5383], ["Ga", 0.3338, 0.5007, 0.5375], ["Ga", 0.5004, 0.834, 0.5392], ["Ga", 0.5, 0.3323, 0.5378], ["Ga", 0.6675, 0.667, 0.5388], ["Ga", 0.8324, 0.9989, 0.5378], ["Ga", 0.6659, 0.166, 0.5392], ["Ga", 0.8325, 0.4987, 0.5383], ["Ga", 0.0001, 0.833, 0.5374], ["Ga", 0.9992, 0.3325, 0.5377], ["N", 0.0, 0.5, 0.5248], ["N", 0.1667, 0.8333, 0.5248], ["N", 0.0, 0.0, 0.5248], ["N", 0.1667, 0.3333, 0.5248], ["N", 0.3333, 0.6667, 0.5248], ["N", 0.3333, 0.1667, 0.5248], ["N", 0.5, 0.5, 0.5248], ["N", 0.6667, 0.8333, 0.5248], ["N", 0.5, 0.0, 0.5248], ["N", 0.6667, 0.3333, 0.5248], ["N", 0.8333, 0.6667, 0.5248], ["N", 0.8333, 0.1667, 0.5248], ["Ga", 0.0, 0.5, 0.4834], ["Ga", 0.1667, 0.8333, 0.4834], ["Ga", 0.0, 0.0, 0.4834], ["Ga", 0.1667, 0.3333, 0.4834], ["Ga", 0.3333, 0.6667, 0.4834], ["Ga", 0.3333, 0.1667, 0.4834], ["Ga", 0.5, 0.5, 0.4834], ["Ga", 0.6667, 0.8333, 0.4834], ["Ga", 0.5, 0.0, 0.4834], ["Ga", 0.6667, 0.3333, 0.4834], ["Ga", 0.8333, 0.6667, 0.4834], ["Ga", 0.8333, 0.1667, 0.4834], ["N", 0.1667, 0.6667, 0.4699], ["N", 0.3333, 1.0, 0.4699], ["N", 0.1667, 0.1667, 0.4699], ["N", 0.3333, 0.5, 0.4699], ["N", 0.5, 0.8333, 0.4699], ["N", 0.5, 0.3333, 0.4699], ["N", 0.6667, 0.6667, 0.4699], ["N", 0.8333, 1.0, 0.4699], ["N", 0.6667, 0.1667, 0.4699], ["N", 0.8333, 0.5, 0.4699], ["N", 0.0, 0.8333, 0.4699], ["N", 1.0, 0.3333, 0.4699], ["Ga", 0.1667, 0.6667, 0.4285], ["Ga", 0.3333, 1.0, 0.4285], ["Ga", 0.1667, 0.1667, 0.4285], ["Ga", 0.3333, 0.5, 0.4285], ["Ga", 0.5, 0.8333, 0.4285], ["Ga", 0.5, 0.3333, 0.4285], ["Ga", 0.6667, 0.6667, 0.4285], ["Ga", 0.8333, 1.0, 0.4285], ["Ga", 0.6667, 0.1667, 0.4285], ["Ga", 0.8333, 0.5, 0.4285], ["Ga", 0.0, 0.8333, 0.4285], ["Ga", 1.0, 0.3333, 0.4285], ["N", 0.0, 0.5, 0.415], ["N", 0.1667, 0.8333, 0.415], ["N", 0.0, 0.0, 0.415], ["N", 0.1667, 0.3333, 0.415], ["N", 0.3333, 0.6667, 0.415], ["N", 0.3333, 0.1667, 0.415], ["N", 0.5, 0.5, 0.415], ["N", 0.6667, 0.8333, 0.415], ["N", 0.5, 0.0, 0.415], ["N", 0.6667, 0.3333, 0.415], ["N", 0.8333, 0.6667, 0.415], ["N", 0.8333, 0.1667, 0.415], ["Ga", 0.0, 0.5, 0.3736], ["Ga", 0.1667, 0.8333, 0.3736], ["Ga", 0.0, 0.0, 0.3736], ["Ga", 0.1667, 0.3333, 0.3736], ["Ga", 0.3333, 0.6667, 0.3736], ["Ga", 0.3333, 0.1667, 0.3736], ["Ga", 0.5, 0.5, 0.3736], ["Ga", 0.6667, 0.8333, 0.3736], ["Ga", 0.5, 0.0, 0.3736], ["Ga", 0.6667, 0.3333, 0.3736], ["Ga", 0.8333, 0.6667, 0.3736], ["Ga", 0.8333, 0.1667, 0.3736], ["N", 0.1667, 0.6667, 0.3601], ["N", 0.3333, 1.0, 0.3601], ["N", 0.1667, 0.1667, 0.3601], ["N", 0.3333, 0.5, 0.3601], ["N", 0.5, 0.8333, 0.3601], ["N", 0.5, 0.3333, 0.3601], ["N", 0.6667, 0.6667, 0.3601], ["N", 0.8333, 1.0, 0.3601], ["N", 0.6667, 0.1667, 0.3601], ["N", 0.8333, 0.5, 0.3601], ["N", 0.0, 0.8333, 0.3601], ["N", 1.0, 0.3333, 0.3601], ["H", 0.3333, 1.0, 0.3385], ["H", 0.1667, 0.1667, 0.3385], ["H", 0.3333, 0.5, 0.3385], ["H", 0.5, 0.8333, 0.3385], ["H", 0.6667, 0.6667, 0.3385], ["H", 0.6667, 0.1667, 0.3385], ["H", 0.8333, 0.5, 0.3385], ["H", 0.0, 0.8333, 0.3385], ["H", 1.0, 0.3333, 0.3385], ["Ga", 0.9993, 0.4959, 0.9998], ["Ga", 0.1671, 0.8361, 0.9992], ["Ga", 0.997, 0.9974, 0.0009], ["Ga", 0.1706, 0.3273, 0.9996], ["Ga", 0.3297, 0.6632, 0.9942], ["Ga", 0.3468, 0.1731, 0.0009], ["Ga", 0.5068, 0.5022, 0.9992], ["Ga", 0.6675, 0.832, 0.9959], ["Ga", 0.4992, 0.9966, 0.0092], ["Ga", 0.6716, 0.3412, 0.0029], ["Ga", 0.8415, 0.6654, 0.0052], ["Ga", 0.8187, 0.1564, 0.002], ["N", 0.1681, 0.6662, 0.0115], ["N", 0.3339, 0.0004, 0.0145], ["N", 0.1717, 0.1624, 0.0132], ["N", 0.3357, 0.5015, 0.0113], ["N", 0.4982, 0.8272, 0.0114], ["N", 0.5047, 0.3391, 0.0153], ["N", 0.6707, 0.6696, 0.0129], ["N", 0.8281, 0.9947, 0.0137], ["N", 0.6611, 0.1688, 0.016], ["N", 0.8389, 0.4966, 0.0168], ["N", 0.0061, 0.8381, 0.0153], ["N", 0.998, 0.3251, 0.0121], ["Ga", 0.1673, 0.6667, 0.0537], ["Ga", 0.331, 0.0, 0.0561], ["Ga", 0.1671, 0.1661, 0.0547], ["Ga", 0.3338, 0.5006, 0.0537], ["Ga", 0.4997, 0.8288, 0.0548], ["Ga", 0.5004, 0.3346, 0.0558], ["Ga", 0.6664, 0.6671, 0.0545], ["Ga", 0.8323, 0.9982, 0.0548], ["Ga", 0.6678, 0.1689, 0.057], ["Ga", 0.8345, 0.4994, 0.0567], ["Ga", 0.0017, 0.8348, 0.0558], ["Ga", 0.0003, 0.3328, 0.0544], ["N", 0.0, 0.5, 0.0685], ["N", 0.1667, 0.8333, 0.0685], ["N", 0.0, 0.0, 0.0685], ["N", 0.1667, 0.3333, 0.0685], ["N", 0.3333, 0.6667, 0.0685], ["N", 0.3333, 0.1667, 0.0685], ["N", 0.5, 0.5, 0.0685], ["N", 0.6667, 0.8333, 0.0685], ["N", 0.5, 0.0, 0.0685], ["N", 0.6667, 0.3333, 0.0685], ["N", 0.8333, 0.6667, 0.0685], ["N", 0.8333, 0.1667, 0.0685], ["Ga", 0.0, 0.5, 0.1098], ["Ga", 0.1667, 0.8333, 0.1098], ["Ga", 0.0, 0.0, 0.1098], ["Ga", 0.1667, 0.3333, 0.1098], ["Ga", 0.3333, 0.6667, 0.1098], ["Ga", 0.3333, 0.1667, 0.1098], ["Ga", 0.5, 0.5, 0.1098], ["Ga", 0.6667, 0.8333, 0.1098], ["Ga", 0.5, 0.0, 0.1098], ["Ga", 0.6667, 0.3333, 0.1098], ["Ga", 0.8333, 0.6667, 0.1098], ["Ga", 0.8333, 0.1667, 0.1098], ["N", 0.1667, 0.6667, 0.1234], ["N", 0.3333, 1.0, 0.1234], ["N", 0.1667, 0.1667, 0.1234], ["N", 0.3333, 0.5, 0.1234], ["N", 0.5, 0.8333, 0.1234], ["N", 0.5, 0.3333, 0.1234], ["N", 0.6667, 0.6667, 0.1234], ["N", 0.8333, 1.0, 0.1234], ["N", 0.6667, 0.1667, 0.1234], ["N", 0.8333, 0.5, 0.1234], ["N", 0.0, 0.8333, 0.1234], ["N", 1.0, 0.3333, 0.1234], ["Ga", 0.1667, 0.6667, 0.1648], ["Ga", 0.3333, 1.0, 0.1648], ["Ga", 0.1667, 0.1667, 0.1648], ["Ga", 0.3333, 0.5, 0.1648], ["Ga", 0.5, 0.8333, 0.1648], ["Ga", 0.5, 0.3333, 0.1648], ["Ga", 0.6667, 0.6667, 0.1648], ["Ga", 0.8333, 1.0, 0.1648], ["Ga", 0.6667, 0.1667, 0.1648], ["Ga", 0.8333, 0.5, 0.1648], ["Ga", 0.0, 0.8333, 0.1648], ["Ga", 1.0, 0.3333, 0.1648], ["N", 0.0, 0.5, 0.1783], ["N", 0.1667, 0.8333, 0.1783], ["N", 0.0, 0.0, 0.1783], ["N", 0.1667, 0.3333, 0.1783], ["N", 0.3333, 0.6667, 0.1783], ["N", 0.3333, 0.1667, 0.1783], ["N", 0.5, 0.5, 0.1783], ["N", 0.6667, 0.8333, 0.1783], ["N", 0.5, 0.0, 0.1783], ["N", 0.6667, 0.3333, 0.1783], ["N", 0.8333, 0.6667, 0.1783], ["N", 0.8333, 0.1667, 0.1783], ["Ga", 0.0, 0.5, 0.2197], ["Ga", 0.1667, 0.8333, 0.2197], ["Ga", 0.0, 0.0, 0.2197], ["Ga", 0.1667, 0.3333, 0.2197], ["Ga", 0.3333, 0.6667, 0.2197], ["Ga", 0.3333, 0.1667, 0.2197], ["Ga", 0.5, 0.5, 0.2197], ["Ga", 0.6667, 0.8333, 0.2197], ["Ga", 0.5, 0.0, 0.2197], ["Ga", 0.6667, 0.3333, 0.2197], ["Ga", 0.8333, 0.6667, 0.2197], ["Ga", 0.8333, 0.1667, 0.2197], ["N", 0.1667, 0.6667, 0.2332], ["N", 0.3333, 1.0, 0.2332], ["N", 0.1667, 0.1667, 0.2332], ["N", 0.3333, 0.5, 0.2332], ["N", 0.5, 0.8333, 0.2332], ["N", 0.5, 0.3333, 0.2332], ["N", 0.6667, 0.6667, 0.2332], ["N", 0.8333, 1.0, 0.2332], ["N", 0.6667, 0.1667, 0.2332], ["N", 0.8333, 0.5, 0.2332], ["N", 0.0, 0.8333, 0.2332], ["N", 1.0, 0.3333, 0.2332], ["H", 0.3333, 1.0, 0.2548], ["H", 0.1667, 0.1667, 0.2548], ["H", 0.3333, 0.5, 0.2548], ["H", 0.5, 0.8333, 0.2548], ["H", 0.6667, 0.6667, 0.2548], ["H", 0.6667, 0.1667, 0.2548], ["H", 0.8333, 0.5, 0.2548], ["H", 0.0, 0.8333, 0.2548], ["H", 1.0, 0.3333, 0.2548], ["O", 0.1628, 0.885, 0.629], ["La", 0.5998, 0.5593, 0.743], ["La", 0.8771, 0.8463, 0.7965], ["O", 0.853, 0.4963, 0.6739], ["O", 0.977, 0.9847, 0.9621], ["La", 0.5957, 0.6134, 0.8494], ["Be", 0.4139, 0.4029, 0.6899], ["O", 0.2587, 0.2512, 0.9011], ["O", 0.1837, 0.0353, 0.8404], ["O", 0.6535, 0.8122, 0.9568], ["Be", 0.5467, 0.3654, 0.9499], ["La", 0.7541, 0.4083, 0.8883], ["La", 0.1009, 0.1639, 0.6613], ["O", 0.3129, 0.988, 0.6764], ["O", 0.0019, 0.7282, 0.7906], ["Be", 0.8221, 0.9765, 0.6424], ["Be", 0.4814, 0.3081, 0.6432], ["O", 0.4481, 0.9931, 0.6336], ["Be", 0.8433, 0.5044, 0.954], ["O", 0.5319, 0.1808, 0.8101], ["La", 0.5685, 0.1352, 0.9392], ["O", 0.3029, 0.6945, 0.7028], ["O", 0.4382, 0.9462, 0.9081], ["O", 0.3634, 0.6372, 0.6319], ["O", 0.1044, 0.1431, 0.709], ["O", 0.0033, 0.486, 0.6315], ["O", 0.3366, 0.167, 0.633], ["O", 0.389, 0.4008, 0.7218], ["O", 0.781, 0.3144, 0.7151], ["O", 0.7564, 0.8157, 0.7538], ["Be", 0.6122, 0.236, 0.8397], ["La", 0.2643, 0.1758, 0.7442], ["O", 0.5057, 0.3555, 0.6761], ["O", 0.3178, 0.6517, 0.9546], ["O", 0.4835, 0.6894, 0.7509], ["O", 0.0547, 0.8631, 0.9103], ["La", 0.3667, 0.2366, 0.8604], ["La", 0.9754, 0.9009, 0.8681], ["O", 0.9821, 0.104, 0.9032], ["Be", 0.1658, 0.9152, 0.6906], ["Be", 0.0347, 0.4059, 0.7802], ["O", 0.682, 0.835, 0.6339], ["O", 0.0126, 0.5569, 0.8675], ["O", 0.6888, 0.3713, 0.9639], ["Be", 0.3429, 0.4854, 0.6404], ["O", 0.0359, 0.3463, 0.6746], ["La", 0.2014, 0.4643, 0.7131], ["O", 0.7668, 0.221, 0.9092], ["O", 0.8687, 0.0072, 0.8305], ["O", 0.1207, 0.3924, 0.9054], ["Be", 0.6202, 0.8281, 0.7572], ["La", 0.1165, 0.6928, 0.9301], ["O", 0.772, 0.2761, 0.8433], ["Be", 0.4536, 0.0049, 0.6661], ["La", 0.7173, 0.2168, 0.7592], ["La", 0.0374, 0.6788, 0.7461], ["La", 0.3979, 0.9168, 0.7272], ["O", 0.553, 0.3275, 0.9173], ["Be", 0.5873, 0.331, 0.796], ["O", 0.3645, 0.4224, 0.8294], ["Be", 0.9319, 0.5584, 0.6464], ["O", 0.1573, 0.8983, 0.7231], ["O", 0.1963, 0.8731, 0.9611], ["Be", 0.3033, 0.0074, 0.6412], ["La", 0.499, 0.7598, 0.6707], ["O", 0.9246, 0.2503, 0.7795], ["Be", 0.8109, 0.4606, 0.7054], ["La", 0.0812, 0.2116, 0.809], ["La", 0.3208, 0.6402, 0.7866], ["La", 0.9522, 0.2469, 0.9407], ["La", 0.8895, 0.9031, 0.7098], ["O", 0.3458, 0.4753, 0.674], ["O", 0.5002, 0.3915, 0.7837], ["O", 0.5128, 0.138, 0.8653], ["La", 0.8443, 0.1465, 0.8689], ["O", 0.901, 0.6735, 0.6316], ["O", 0.0964, 0.2656, 0.858], ["O", 0.4235, 0.0996, 0.7549], ["O", 0.6354, 0.3337, 0.6329], ["La", 0.6878, 0.5749, 0.66], ["O", 0.4126, 0.6084, 0.8867], ["Be", 0.1182, 0.2481, 0.8915], ["O", 0.1783, 0.3689, 0.6297], ["O", 0.0975, 0.5061, 0.755], ["La", 0.8248, 0.7658, 0.9368], ["O", 0.2558, 0.3673, 0.7776], ["O", 0.8509, 0.02, 0.6756], ["O", 0.1719, 0.2992, 0.9609], ["O", 0.8856, 0.6524, 0.9689], ["O", 0.9748, 0.475, 0.9607], ["O", 0.7311, 0.7704, 0.8912], ["O", 0.5227, 0.4874, 0.9604], ["O", 0.8383, 0.7071, 0.8384], ["La", 0.1801, 0.0712, 0.9375], ["La", 0.1891, 0.5109, 0.8603], ["Be", 0.507, 0.0111, 0.8788], ["O", 0.6034, 0.7461, 0.8114], ["La", 0.8987, 0.5279, 0.8228], ["O", 0.8487, 0.1325, 0.6304], ["O", 0.2683, 0.7969, 0.766], ["O", 0.1036, 0.0418, 0.7811], ["O", 0.027, 0.8731, 0.6752], ["O", 0.7426, 0.4049, 0.7854], ["La", 0.5504, 0.8121, 0.9111], ["Be", 0.0153, 0.8491, 0.6419], ["Be", 0.0793, 0.4137, 0.6452], ["O", 0.6169, 0.9631, 0.7648], ["O", 0.4708, 0.4584, 0.6296], ["O", 0.4042, 0.196, 0.9629], ["O", 0.3741, 0.8268, 0.8198], ["O", 0.7468, 0.1218, 0.9655], ["O", 0.619, 0.4033, 0.8472], ["Be", 0.3794, 0.3972, 0.7974], ["O", 0.6556, 0.7021, 0.6947], ["O", 0.6072, 0.9556, 0.8689], ["La", 0.7805, 0.2245, 0.6691], ["O", 0.5627, 0.0038, 0.6852], ["La", 0.6109, 0.9532, 0.8172], ["La", 0.3405, 0.4663, 0.9305], ["La", 0.2866, 0.9662, 0.7998], ["O", 0.8097, 0.5754, 0.7238], ["O", 0.9634, 0.9611, 0.6303], ["O", 0.8698, 0.5662, 0.9221], ["O", 0.0944, 0.4722, 0.8107]]}, "structure_after_r2scan": {"lattice_angstrom": [[9.567, 5.524, 0.0], [-9.567, 5.524, 0.0], [0.0, 0.0, 47.292]], "sites_fractional": [["Ga", 0.0009, 0.4992, 0.5919], ["Ga", 0.1673, 0.8386, 0.592], ["Ga", 0.994, 0.9959, 0.5914], ["Ga", 0.167, 0.338, 0.5909], ["Ga", 0.3372, 0.6663, 0.5941], ["Ga", 0.3315, 0.1675, 0.593], ["Ga", 0.4968, 0.4952, 0.5912], ["Ga", 0.6665, 0.8331, 0.5946], ["Ga", 0.4947, 0.0006, 0.5954], ["Ga", 0.6606, 0.3315, 0.5947], ["Ga", 0.842, 0.6674, 0.5923], ["Ga", 0.8328, 0.1626, 0.5929], ["N", 0.1693, 0.6692, 0.5808], ["N", 0.3345, 0.0033, 0.5788], ["N", 0.1635, 0.1667, 0.5802], ["N", 0.3342, 0.5016, 0.5778], ["N", 0.5008, 0.8366, 0.581], ["N", 0.4974, 0.3301, 0.5783], ["N", 0.6696, 0.6654, 0.5812], ["N", 0.8291, 0.9964, 0.5783], ["N", 0.6646, 0.1655, 0.5815], ["N", 0.8317, 0.496, 0.5799], ["N", 0.9996, 0.8333, 0.5778], ["N", 0.9974, 0.332, 0.5789], ["Ga", 0.1679, 0.6674, 0.5389], ["Ga", 0.3344, 0.0009, 0.5383], ["Ga", 0.1667, 0.1666, 0.5385], ["Ga", 0.3337, 0.5008, 0.5376], ["Ga", 0.5004, 0.8345, 0.5394], ["Ga", 0.4998, 0.3325, 0.538], ["Ga", 0.6675, 0.6673, 0.539], ["Ga", 0.8323, 0.9994, 0.538], ["Ga", 0.6657, 0.1662, 0.5395], ["Ga", 0.8324, 0.4988, 0.5386], ["Ga", 1.0, 0.8333, 0.5375], ["Ga", 0.9991, 0.3327, 0.538], ["N", 0.0, 0.5, 0.5248], ["N", 0.1667, 0.8333, 0.5248], ["N", 0.0, 0.0, 0.5248], ["N", 0.1667, 0.3333, 0.5248], ["N", 0.3333, 0.6667, 0.5248], ["N", 0.3333, 0.1667, 0.5248], ["N", 0.5, 0.5, 0.5248], ["N", 0.6667, 0.8333, 0.5248], ["N", 0.5, 0.0, 0.5248], ["N", 0.6667, 0.3333, 0.5248], ["N", 0.8333, 0.6667, 0.5248], ["N", 0.8333, 0.1667, 0.5248], ["Ga", 0.0, 0.5, 0.4834], ["Ga", 0.1667, 0.8333, 0.4834], ["Ga", 0.0, 0.0, 0.4834], ["Ga", 0.1667, 0.3333, 0.4834], ["Ga", 0.3333, 0.6667, 0.4834], ["Ga", 0.3333, 0.1667, 0.4834], ["Ga", 0.5, 0.5, 0.4834], ["Ga", 0.6667, 0.8333, 0.4834], ["Ga", 0.5, 0.0, 0.4834], ["Ga", 0.6667, 0.3333, 0.4834], ["Ga", 0.8333, 0.6667, 0.4834], ["Ga", 0.8333, 0.1667, 0.4834], ["N", 0.1667, 0.6667, 0.4699], ["N", 0.3333, 1.0, 0.4699], ["N", 0.1667, 0.1667, 0.4699], ["N", 0.3333, 0.5, 0.4699], ["N", 0.5, 0.8333, 0.4699], ["N", 0.5, 0.3333, 0.4699], ["N", 0.6667, 0.6667, 0.4699], ["N", 0.8333, 1.0, 0.4699], ["N", 0.6667, 0.1667, 0.4699], ["N", 0.8333, 0.5, 0.4699], ["N", 0.0, 0.8333, 0.4699], ["N", 1.0, 0.3333, 0.4699], ["Ga", 0.1667, 0.6667, 0.4285], ["Ga", 0.3333, 1.0, 0.4285], ["Ga", 0.1667, 0.1667, 0.4285], ["Ga", 0.3333, 0.5, 0.4285], ["Ga", 0.5, 0.8333, 0.4285], ["Ga", 0.5, 0.3333, 0.4285], ["Ga", 0.6667, 0.6667, 0.4285], ["Ga", 0.8333, 1.0, 0.4285], ["Ga", 0.6667, 0.1667, 0.4285], ["Ga", 0.8333, 0.5, 0.4285], ["Ga", 0.0, 0.8333, 0.4285], ["Ga", 1.0, 0.3333, 0.4285], ["N", 0.0, 0.5, 0.415], ["N", 0.1667, 0.8333, 0.415], ["N", 0.0, 0.0, 0.415], ["N", 0.1667, 0.3333, 0.415], ["N", 0.3333, 0.6667, 0.415], ["N", 0.3333, 0.1667, 0.415], ["N", 0.5, 0.5, 0.415], ["N", 0.6667, 0.8333, 0.415], ["N", 0.5, 0.0, 0.415], ["N", 0.6667, 0.3333, 0.415], ["N", 0.8333, 0.6667, 0.415], ["N", 0.8333, 0.1667, 0.415], ["Ga", 0.0, 0.5, 0.3736], ["Ga", 0.1667, 0.8333, 0.3736], ["Ga", 0.0, 0.0, 0.3736], ["Ga", 0.1667, 0.3333, 0.3736], ["Ga", 0.3333, 0.6667, 0.3736], ["Ga", 0.3333, 0.1667, 0.3736], ["Ga", 0.5, 0.5, 0.3736], ["Ga", 0.6667, 0.8333, 0.3736], ["Ga", 0.5, 0.0, 0.3736], ["Ga", 0.6667, 0.3333, 0.3736], ["Ga", 0.8333, 0.6667, 0.3736], ["Ga", 0.8333, 0.1667, 0.3736], ["N", 0.1667, 0.6667, 0.3601], ["N", 0.3333, 1.0, 0.3601], ["N", 0.1667, 0.1667, 0.3601], ["N", 0.3333, 0.5, 0.3601], ["N", 0.5, 0.8333, 0.3601], ["N", 0.5, 0.3333, 0.3601], ["N", 0.6667, 0.6667, 0.3601], ["N", 0.8333, 1.0, 0.3601], ["N", 0.6667, 0.1667, 0.3601], ["N", 0.8333, 0.5, 0.3601], ["N", 0.0, 0.8333, 0.3601], ["N", 1.0, 0.3333, 0.3601], ["H", 0.3333, 1.0, 0.3385], ["H", 0.1667, 0.1667, 0.3385], ["H", 0.3333, 0.5, 0.3385], ["H", 0.5, 0.8333, 0.3385], ["H", 0.6667, 0.6667, 0.3385], ["H", 0.6667, 0.1667, 0.3385], ["H", 0.8333, 0.5, 0.3385], ["H", 0.0, 0.8333, 0.3385], ["H", 1.0, 0.3333, 0.3385], ["Ga", 0.0003, 0.5006, 0.9994], ["Ga", 0.1663, 0.8369, 0.9978], ["Ga", 0.9978, 0.9994, 0.0007], ["Ga", 0.1709, 0.3295, 0.9995], ["Ga", 0.3295, 0.666, 0.9943], ["Ga", 0.3477, 0.1748, 0.001], ["Ga", 0.5059, 0.5038, 0.9997], ["Ga", 0.6669, 0.833, 0.9956], ["Ga", 0.4994, 0.9983, 0.0088], ["Ga", 0.6723, 0.344, 0.0022], ["Ga", 0.838, 0.6673, 0.005], ["Ga", 0.8192, 0.1574, 0.0015], ["N", 0.1686, 0.6691, 0.0117], ["N", 0.3334, 0.0009, 0.0143], ["N", 0.1726, 0.1648, 0.0133], ["N", 0.3348, 0.5032, 0.0117], ["N", 0.4988, 0.8294, 0.0116], ["N", 0.5058, 0.3409, 0.0155], ["N", 0.6684, 0.6713, 0.0136], ["N", 0.8284, 0.9962, 0.0137], ["N", 0.662, 0.171, 0.0157], ["N", 0.8392, 0.4993, 0.0165], ["N", 0.0055, 0.8386, 0.0149], ["N", 0.9979, 0.3277, 0.0117], ["Ga", 0.1674, 0.6673, 0.0534], ["Ga", 0.3306, 0.9998, 0.0557], ["Ga", 0.1672, 0.1664, 0.0546], ["Ga", 0.3336, 0.5009, 0.0536], ["Ga", 0.4998, 0.8289, 0.0545], ["Ga", 0.5008, 0.3349, 0.0557], ["Ga", 0.6661, 0.6674, 0.0546], ["Ga", 0.8322, 0.9982, 0.0546], ["Ga", 0.6678, 0.1693, 0.0566], ["Ga", 0.8346, 0.4997, 0.0563], ["Ga", 0.0019, 0.8349, 0.0553], ["Ga", 0.0002, 0.3332, 0.054], ["N", 0.0, 0.5, 0.0685], ["N", 0.1667, 0.8333, 0.0685], ["N", 0.0, 0.0, 0.0685], ["N", 0.1667, 0.3333, 0.0685], ["N", 0.3333, 0.6667, 0.0685], ["N", 0.3333, 0.1667, 0.0685], ["N", 0.5, 0.5, 0.0685], ["N", 0.6667, 0.8333, 0.0685], ["N", 0.5, 0.0, 0.0685], ["N", 0.6667, 0.3333, 0.0685], ["N", 0.8333, 0.6667, 0.0685], ["N", 0.8333, 0.1667, 0.0685], ["Ga", 0.0, 0.5, 0.1098], ["Ga", 0.1667, 0.8333, 0.1098], ["Ga", 0.0, 0.0, 0.1098], ["Ga", 0.1667, 0.3333, 0.1098], ["Ga", 0.3333, 0.6667, 0.1098], ["Ga", 0.3333, 0.1667, 0.1098], ["Ga", 0.5, 0.5, 0.1098], ["Ga", 0.6667, 0.8333, 0.1098], ["Ga", 0.5, 0.0, 0.1098], ["Ga", 0.6667, 0.3333, 0.1098], ["Ga", 0.8333, 0.6667, 0.1098], ["Ga", 0.8333, 0.1667, 0.1098], ["N", 0.1667, 0.6667, 0.1234], ["N", 0.3333, 1.0, 0.1234], ["N", 0.1667, 0.1667, 0.1234], ["N", 0.3333, 0.5, 0.1234], ["N", 0.5, 0.8333, 0.1234], ["N", 0.5, 0.3333, 0.1234], ["N", 0.6667, 0.6667, 0.1234], ["N", 0.8333, 1.0, 0.1234], ["N", 0.6667, 0.1667, 0.1234], ["N", 0.8333, 0.5, 0.1234], ["N", 0.0, 0.8333, 0.1234], ["N", 1.0, 0.3333, 0.1234], ["Ga", 0.1667, 0.6667, 0.1648], ["Ga", 0.3333, 1.0, 0.1648], ["Ga", 0.1667, 0.1667, 0.1648], ["Ga", 0.3333, 0.5, 0.1648], ["Ga", 0.5, 0.8333, 0.1648], ["Ga", 0.5, 0.3333, 0.1648], ["Ga", 0.6667, 0.6667, 0.1648], ["Ga", 0.8333, 1.0, 0.1648], ["Ga", 0.6667, 0.1667, 0.1648], ["Ga", 0.8333, 0.5, 0.1648], ["Ga", 0.0, 0.8333, 0.1648], ["Ga", 1.0, 0.3333, 0.1648], ["N", 0.0, 0.5, 0.1783], ["N", 0.1667, 0.8333, 0.1783], ["N", 0.0, 0.0, 0.1783], ["N", 0.1667, 0.3333, 0.1783], ["N", 0.3333, 0.6667, 0.1783], ["N", 0.3333, 0.1667, 0.1783], ["N", 0.5, 0.5, 0.1783], ["N", 0.6667, 0.8333, 0.1783], ["N", 0.5, 0.0, 0.1783], ["N", 0.6667, 0.3333, 0.1783], ["N", 0.8333, 0.6667, 0.1783], ["N", 0.8333, 0.1667, 0.1783], ["Ga", 0.0, 0.5, 0.2197], ["Ga", 0.1667, 0.8333, 0.2197], ["Ga", 0.0, 0.0, 0.2197], ["Ga", 0.1667, 0.3333, 0.2197], ["Ga", 0.3333, 0.6667, 0.2197], ["Ga", 0.3333, 0.1667, 0.2197], ["Ga", 0.5, 0.5, 0.2197], ["Ga", 0.6667, 0.8333, 0.2197], ["Ga", 0.5, 0.0, 0.2197], ["Ga", 0.6667, 0.3333, 0.2197], ["Ga", 0.8333, 0.6667, 0.2197], ["Ga", 0.8333, 0.1667, 0.2197], ["N", 0.1667, 0.6667, 0.2332], ["N", 0.3333, 1.0, 0.2332], ["N", 0.1667, 0.1667, 0.2332], ["N", 0.3333, 0.5, 0.2332], ["N", 0.5, 0.8333, 0.2332], ["N", 0.5, 0.3333, 0.2332], ["N", 0.6667, 0.6667, 0.2332], ["N", 0.8333, 1.0, 0.2332], ["N", 0.6667, 0.1667, 0.2332], ["N", 0.8333, 0.5, 0.2332], ["N", 0.0, 0.8333, 0.2332], ["N", 1.0, 0.3333, 0.2332], ["H", 0.3333, 1.0, 0.2548], ["H", 0.1667, 0.1667, 0.2548], ["H", 0.3333, 0.5, 0.2548], ["H", 0.5, 0.8333, 0.2548], ["H", 0.6667, 0.6667, 0.2548], ["H", 0.6667, 0.1667, 0.2548], ["H", 0.8333, 0.5, 0.2548], ["H", 0.0, 0.8333, 0.2548], ["H", 1.0, 0.3333, 0.2548], ["O", 0.1613, 0.8886, 0.6286], ["La", 0.6004, 0.5775, 0.7432], ["La", 0.8822, 0.8706, 0.7959], ["O", 0.8498, 0.5006, 0.6738], ["O", 0.9824, 0.9941, 0.9622], ["La", 0.6077, 0.6421, 0.8481], ["Be", 0.4129, 0.4118, 0.6901], ["O", 0.2605, 0.2624, 0.9008], ["O", 0.1988, 0.0636, 0.8409], ["O", 0.6543, 0.8147, 0.9567], ["Be", 0.5434, 0.3677, 0.9503], ["La", 0.7434, 0.4179, 0.8891], ["La", 0.101, 0.1683, 0.6619], ["O", 0.3105, 0.993, 0.6763], ["O", 0.0305, 0.7712, 0.7939], ["Be", 0.8216, 0.9848, 0.6426], ["Be", 0.4784, 0.3119, 0.6434], ["O", 0.4453, 0.9958, 0.6337], ["Be", 0.8446, 0.5153, 0.9536], ["O", 0.5875, 0.2147, 0.8077], ["La", 0.5707, 0.1403, 0.9395], ["O", 0.3026, 0.7068, 0.7016], ["O", 0.4413, 0.9655, 0.9065], ["O", 0.3635, 0.6425, 0.6315], ["O", 0.1054, 0.1459, 0.709], ["O", 0.0019, 0.4903, 0.6316], ["O", 0.3346, 0.1701, 0.6329], ["O", 0.3911, 0.4148, 0.722], ["O", 0.7758, 0.329, 0.7167], ["O", 0.7595, 0.8356, 0.7535], ["Be", 0.6398, 0.2663, 0.8386], ["La", 0.2634, 0.1908, 0.7446], ["O", 0.4994, 0.3578, 0.6762], ["O", 0.3214, 0.6579, 0.955], ["O", 0.487, 0.7136, 0.7494], ["O", 0.0594, 0.8811, 0.9091], ["La", 0.3747, 0.2564, 0.8604], ["La", 0.9873, 0.9331, 0.8674], ["O", 0.984, 0.1242, 0.9037], ["Be", 0.1625, 0.9148, 0.6906], ["Be", 0.0297, 0.4237, 0.7822], ["O", 0.6826, 0.8432, 0.6336], ["O", 0.0638, 0.6152, 0.8721], ["O", 0.6885, 0.3746, 0.9632], ["Be", 0.3423, 0.4914, 0.6404], ["O", 0.0362, 0.3538, 0.6752], ["La", 0.2034, 0.4814, 0.713], ["O", 0.7669, 0.2375, 0.9096], ["O", 0.8776, 0.0274, 0.8305], ["O", 0.128, 0.4107, 0.9059], ["Be", 0.6242, 0.8509, 0.7565], ["La", 0.119, 0.7006, 0.924], ["O", 0.8024, 0.3214, 0.8479], ["Be", 0.4526, 0.0121, 0.6662], ["La", 0.7178, 0.2445, 0.763], ["La", 0.0284, 0.6812, 0.7492], ["La", 0.3955, 0.9255, 0.7275], ["O", 0.5458, 0.3346, 0.9171], ["Be", 0.6326, 0.3925, 0.8034], ["O", 0.3764, 0.4432, 0.8306], ["Be", 0.929, 0.5624, 0.6464], ["O", 0.1467, 0.8911, 0.7228], ["O", 0.191, 0.8727, 0.9599], ["Be", 0.3004, 0.0104, 0.6412], ["La", 0.499, 0.7699, 0.6703], ["O", 0.9233, 0.2672, 0.7826], ["Be", 0.8097, 0.4737, 0.7056], ["La", 0.0916, 0.2365, 0.8092], ["La", 0.3283, 0.6533, 0.7864], ["La", 0.9574, 0.2669, 0.9406], ["La", 0.8918, 0.9049, 0.7094], ["O", 0.3462, 0.4838, 0.6738], ["O", 0.5335, 0.4319, 0.7867], ["O", 0.5315, 0.1648, 0.8633], ["La", 0.8493, 0.1638, 0.8685], ["O", 0.8981, 0.6768, 0.6314], ["O", 0.1026, 0.282, 0.8586], ["O", 0.404, 0.1003, 0.7574], ["O", 0.6322, 0.3374, 0.6328], ["La", 0.6845, 0.5789, 0.6605], ["O", 0.4233, 0.6241, 0.8873], ["Be", 0.1225, 0.2657, 0.8919], ["O", 0.1771, 0.374, 0.6297], ["O", 0.0942, 0.512, 0.7554], ["La", 0.8347, 0.7836, 0.9358], ["O", 0.2775, 0.3865, 0.7785], ["O", 0.8519, 0.025, 0.6756], ["O", 0.1736, 0.3061, 0.9608], ["O", 0.8637, 0.6521, 0.9683], ["O", 0.9762, 0.4885, 0.9605], ["O", 0.7347, 0.7904, 0.8912], ["O", 0.5173, 0.4866, 0.9612], ["O", 0.8498, 0.7361, 0.8396], ["La", 0.1856, 0.0834, 0.9372], ["La", 0.2066, 0.5314, 0.8606], ["Be", 0.5149, 0.0322, 0.8777], ["O", 0.6065, 0.7648, 0.8106], ["La", 0.9285, 0.5724, 0.8267], ["O", 0.8466, 0.1395, 0.6308], ["O", 0.266, 0.8004, 0.7658], ["O", 0.1032, 0.0624, 0.7818], ["O", 0.028, 0.8795, 0.6743], ["O", 0.7884, 0.4646, 0.7875], ["La", 0.5583, 0.8294, 0.9105], ["Be", 0.0144, 0.8548, 0.6415], ["Be", 0.0774, 0.4174, 0.6455], ["O", 0.6193, 0.9846, 0.7647], ["O", 0.4682, 0.4616, 0.6295], ["O", 0.4061, 0.1989, 0.9632], ["O", 0.3771, 0.8393, 0.8197], ["O", 0.7494, 0.1251, 0.9649], ["O", 0.6395, 0.4251, 0.8399], ["Be", 0.4008, 0.4206, 0.7986], ["O", 0.6525, 0.7082, 0.6941], ["O", 0.6123, 0.9733, 0.8682], ["La", 0.7805, 0.2323, 0.6712], ["O", 0.5625, 0.013, 0.6853], ["La", 0.6088, 0.9754, 0.8164], ["La", 0.345, 0.479, 0.9309], ["La", 0.2743, 0.9668, 0.7988], ["O", 0.8092, 0.5936, 0.7226], ["O", 0.9634, 0.9674, 0.63], ["O", 0.8738, 0.5762, 0.9214], ["O", 0.1026, 0.4946, 0.8115]]}, "definitions": "The barrier for holes is the channel's valence edge less the insulator's, and that for electrons is the insulator's conduction edge less the channel's. By our own rule, the glass's valence edge passes over one filled level for every 20 anions, which in oxides usually puts it 0.2 to 0.7 eV under the highest, and with nitrogen can put it further. Its conduction edge passes over up to as many empty levels that are spread over fewer than ten atoms.", "run_times": ["r²SCAN and HSE06 on the channel's crystal (4 atoms): 11 s on 16 vCPUs (Intel Xeon).", "melt, quench and vibrations of the glass with PET-MAD, 6 runs (108 atoms): 2,262 to 2,686 s each on 4 vCPUs (AMD EPYC).", "r²SCAN relaxation of the glass in the DFT code, 6 runs (108 atoms): 210 to 685 s each on 16 vCPUs (AMD EPYC, Intel Xeon).", "levels of the glass in the DFT code, once with HSE06 and twice with dielectric-dependent PBE0, 6 runs (108 atoms): 259 to 440 s each on 16 vCPUs (AMD EPYC, Intel Xeon).", "melt and quench of the insulator on the channel with PET-MAD, 10 runs (292 atoms): 584 to 3,236 s each on 16 vCPUs (AMD EPYC, Intel Xeon).", "r²SCAN relaxation of the stack in the DFT code, 10 runs (382 atoms): 507 to 2,260 s each on 16 vCPUs (Intel Xeon)."]}